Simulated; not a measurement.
{"formula": "Rb2PO3F", "space_group": "Pnma", "property": "effective masses", "method": {"name": "r²SCAN without spin–orbit coupling or phonons, as the bare bands' conductivity masses, averaged over each edge's carriers at 300 K", "program": "The DFT code and BoltzTraP2 26.3.1", "known_error": "We have no test on bands as narrow as its holes', whose masses depend strongly on the functional, and whose real carriers often hop as small polarons, while in our tests the electrons' masses of 12 semiconductors were 8% off HSE06's."}, "notes": ["A carrier's mass is the harmonic mean over directions.", "The distance to the next band is the least at one k-point, among the states within 0.1 eV of the edge.", "The remaining notes are on the crystal's structure and ground state.", "The gap in r²SCAN is typically 20 to 30% too narrow, by our tests."], "structure": {"cell": {"a": 7.898, "b": 6.116, "c": 10.511}, "sites": [["Rb", "4c", 0.0037, 0.25, 0.2158], ["Rb", "4c", 0.1713, 0.25, 0.5796], ["P", "4c", 0.2421, 0.25, 0.9158], ["O", "4c", 0.3068, 0.25, 0.0511], ["O", "8d", 0.2251, 0.5417, 0.343], ["F", "4c", 0.0346, 0.25, 0.933]], "relaxed_in": "r²SCAN", "starting_structure": "a measured one from the Crystallography Open Database"}, "values": {"electron_mass_mₑ": 0.49, "electron_masses_by_direction_mₑ": {"along a": 0.45, "along b": 0.51, "along c": 0.52}, "electron_density_of_states_mass_mₑ": 0.49, "effective_density_of_conduction_states_at_300_K_per_cm3": 8.5e+18, "conduction_bottom_at": "Γ", "distance_to_the_next_conduction_band_eV": 1.43, "hole_mass_mₑ": 5.7, "hole_masses_by_direction_mₑ": {"along b": 3.5, "along c": 4.5, "along a": 43}, "hole_density_of_states_mass_mₑ": 6.9, "effective_density_of_valence_states_at_300_K_per_cm3": 4.5e+20, "valence_top_at": "Γ", "distance_to_the_next_valence_band_eV": 0.0}, "ground_state": {"method": "r²SCAN", "program": "dft", "energy_above_hull_meV_per_atom": 0, "magnetic_order": "none"}, "run_times": {"this_property": ["r²SCAN single point with band energies, 5 runs (28 atoms, 24 k-points): from 12 s (bands at 30 k-points) to 37 s (bands at 320 k-points) on 16 vCPUs, summing to 2.1 min.", "r²SCAN single point with band energies (28 atoms, 24 k-points, bands at 4 k-points): 15 s on 4 vCPUs (AMD EPYC).", "BoltzTraP2, band interpolation and Boltzmann transport (28 atoms, 5 bands, 231 irreducible k-points): 4 s on 4 vCPUs (AMD EPYC).", "Together these used 35 vCPU-minutes."]}}